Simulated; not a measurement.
{"property": "capture of carriers at a defect's level", "host": "monoclinic HfO₂", "formula": "HfO2", "space_group": "P2_1/c", "defect": "C on a site of O next to Lu on a site of Hf", "symbol": "C_O–Lu_Hf", "level": "(0/-1)", "lies_on": "site 1 of O's 2 kinds (4 Hf at a mean 2.20 Å in the crystal)", "method": "Every value is calculated by DFT, and not measured, in our plane-wave PAW DFT code. Each is under its method's name: the screened hybrid HSE06; DD-r²SCAN, which is r²SCAN with a share of 1/ε∞ = 0.22 of unscreened exact exchange; the middle-range hybrid HISS; or plain r²SCAN, whose gap is too narrow. The cell has 144 sites, on r²SCAN's lattice, with one mean-value k-point and smooth cutoffs centred on 510 eV (HSE06 and HISS) and 540 eV (DD-r²SCAN and r²SCAN). Each charge's start came from a search of many sites, shapes and spins in r²SCAN and HSE06, on an earlier build. HSE06 relaxed those starts. To find two states that a downhill path joins, one charge's structure is then given the other charge and relaxed. Each method relaxed both states at those spins, and followed each along the line through the minima, with closed shells kept unpolarised. Lower electronic states were searched for at both minima's structures, and not at the other points. The points take a looser SCF tolerance than the default, which moved a test's energy by under 0.2 meV. Where the carrier leaves its orbital on the defect, the difference of the two curves is extended as a straight line. Levels have Kumagai and Oba's correction (Phys. Rev. B 89, 195205), and count from that method's own band edges. The ions beyond the cell are added, as a second vibration that a point charge displaces, to the relaxation energies, Huang–Rhys factors, light, barriers and cross-sections. Cross-sections follow Alkauskas, Yan and Van de Walle (Phys. Rev. B 90, 075202), on each method's anharmonic curves. All take HSE06's electron–phonon coupling with the bands within 26 meV of the edge, uncorrected for the cell's charge, and a point charge's Sommerfeld factor at HSE06's harmonic mean mass. That analysis is by our own code. There is no spin–orbit coupling, dispersion term, vibrational entropy or narrowing of the gap by vibrations.", "lab_check": {"result": "This kind missed most of the marks that were set before it was compared with measurements. Only its levels passed. The figures are HSE06's, mostly for Si, Ge and GaN, and no gate oxide or silicon nitride was checked.", "levels": "Passed in HSE06 and DD-r²SCAN, and missed in the other two. 55 of 57 were found, and missed by 0.13 eV on average (10% of the gap), and by up to 0.67. DD-r²SCAN's missed by 0.13, HISS's by 0.18 and r²SCAN's by 0.28. Differences within a host missed by 0.14 eV, which is 90% of their mean size, though those over 0.2 eV had the right sign in 93% of pairs. The only three in oxides (Ga₂O₃ and ZnO) were all about 0.4 eV too shallow (34 to 71% of their depth). HSE06's gaps of GaN and AlN are 8% too narrow, and the other hybrids' 5 to 16% too wide. Oxides' gaps may be further off.", "relaxation_energies": "Missed. 20 were too large by 0.17 eV on average (53% of the measured mean), as an offset and not a factor, and the other hybrids' were larger still. In GaN about 0.07 eV of that comes from how the measured ones are defined. Changes within a host were good to 28%, and those over 0.1 eV had the right sign in 96% of pairs. Ten phonon energies were 37% too low, largely as they leave out the ions beyond the cell.", "light": "Missed. All 16 energies were too low, by 0.45 eV on average (17%; DD-r²SCAN's missed by 12% and HISS's by 11%) and by up to 1.3 in ZnO, though changes over 0.2 eV within a host all had the right sign. Ten widths in GaN were within 11% on average, but their order was unreliable.", "cross_sections": "Missed badly. 30 of 44 got a value. The 16 that release under three times their relaxation energy were off by a median factor of 10, and by up to 10⁵. The other 14 were off by a median factor of about 6,000, and by up to 10¹⁰ or more, nearly all too low, as were all 7 at attractive centres.", "barriers": "Missed. The cross-sections' own had a value for only 11, which missed by 0.02 eV on average, or as much as their size. Of the 16 classical barriers on the curves, 8 were under 0.1 eV, and the rest were 0.12 to 2.3 eV. So a high barrier or a small cross-section here doesn't show that the real capture is slow."}, "known_error": "A random sample, of 69 levels of 25 defects, was repeated in HSE06 in a cell about twice as large, at one k-point. In gaps over 2 eV the levels moved by 0.3% of the gap on average, the relaxation energies by 1.5% of their mean and the barriers by 5% of theirs. In narrower gaps those were 1.3%, 7% and 27%, the last mostly in a few cases. Cross-sections typically moved under twofold, but at worst by over 10⁵ (in Ge). By the later, fuller set of those repeats, about one in nine distances between the minima, and one in seven Huang–Rhys factors, moved by 10% or more. Searching 26 crossings in all coordinates changed their barriers by about 20% of their mean, and lowered 5 by over 0.1 eV. In a small cell, VASP's HSE06 repeated 172 sums of the two relaxation energies to 0.3% of their mean in the wider gaps, and to 0.5% in the narrower. In one more it ended in another electronic state, and was 55% higher. A barrier that rests on an extended curve is rough. Searching 61 defects again, with three times the random moves, found a lower state at 7 of their 183 stable charges (4%).", "definitions": "Q is the mass-weighted distance along the straight line from the higher charge's minimum (x = 0) to the lower's (x = 1). A charge's relaxation energy is its energy at the other's structure above its own minimum. Its phonon energy is from the cell's curvature along Q about that minimum, and its Huang–Rhys factor counts the phonons in its relaxation. A barrier on the curves is the least classical energy at which the two states meet, with the carrier at its band's edge. Tunnelling or a crossing off the line can make a real activation energy far lower, and a repulsive centre's field adds to it. Marcus's is (released − λ)²/4λ, for the mean relaxation energy λ, where the two are within twofold. A capture is inverted if it releases more than the final charge's relaxation energy. Light's energies are vertical ones, between the level and that band's edge. They're given where they lie in the gap and both charges keep the carrier on the defect, and don't show that it glows. A width is at half height, for a Gaussian. It takes one vibration along the line for all those in the cell, and so is narrower than they would give wherever soft and stiff ones both take part. A cross-section is for direct capture by many phonons alone, into one final structure, and is the coefficient over √(3kT/m), with the density-of-states mass. It leaves out capture through excited or hydrogen-like states, other vibrations, Auger capture and light, so a real one can be far larger. The carrier is taken to be in its band, though many oxides trap holes by themselves. A host's atom between the sites, with an empty site beside it, has sometimes just swung aside by about 1 Å, with its bonds whole. A small v is a vacancy.", "notes_with_values_in_HSE06_unless_they_name_another_method": ["In this host HSE06 traps a hole with no defect, about 0.11 eV from its band's edge. So a defect binds one only by as much as its level is deeper than that.", "Some of these results are doubtful; see the notes after them."], "band_gap_eV": {"HSE06": 5.72, "DD-r²SCAN": 6.58, "HISS": 6.58, "r²SCAN": 4.59}, "level_above_valence_band_eV": {"HSE06": 3.22, "DD-r²SCAN": 3.73, "HISS": 3.85, "r²SCAN": 2.46}, "distance_between_the_minima_u½Å": {"HSE06": 3.04, "DD-r²SCAN": 3.03, "HISS": 3.04, "r²SCAN": 2.99}, "longest_move_of_an_atom_Å": {"HSE06": 0.15, "DD-r²SCAN": 0.15, "HISS": 0.15, "r²SCAN": 0.15}, "part_of_each_relaxation_energy_from_ions_beyond_the_cell_eV": 0.28, "states": [{"charge": 0, "net_spin_μB": 1, "structure_in_HSE06": "One C lies 0.67 Å from a 4-fold site of O, with 1 O at 1.42 Å, 3 Hf at 2.12 to 2.44 Å and 1 Lu at 2.52 Å. One Lu lies on a 7-fold site of Hf, with 6 O at 2.14 to 2.35 Å and 1 C at 2.52 Å. Those two atoms are 2.52 Å apart.", "relaxation_energy_eV": {"HSE06": 1.23, "DD-r²SCAN": 1.27, "HISS": 1.31, "r²SCAN": 1.16}, "phonon_energy_meV": {"HSE06": 31, "DD-r²SCAN": 31, "HISS": 32, "r²SCAN": 30}, "Huang_Rhys_factor": {"HSE06": 34.0, "DD-r²SCAN": 35.0, "HISS": 36.0, "r²SCAN": 32.0}}, {"charge": -1, "net_spin_μB": 0, "structure_in_HSE06": "One C lies 0.57 Å from a 4-fold site of O, with 1 O at 1.60 Å, 3 Hf at 2.08 to 2.28 Å and 1 Lu at 2.42 Å. One Lu lies on a 7-fold site of Hf, with 6 O at 2.16 to 2.35 Å and 1 C at 2.42 Å. Those two atoms are 2.42 Å apart.", "relaxation_energy_eV": {"HSE06": 1.2, "DD-r²SCAN": 1.24, "HISS": 1.28, "r²SCAN": 1.14}, "phonon_energy_meV": {"HSE06": 28, "DD-r²SCAN": 29, "HISS": 30, "r²SCAN": 28}, "Huang_Rhys_factor": {"HSE06": 36.0, "DD-r²SCAN": 36.0, "HISS": 37.0, "r²SCAN": 34.0}}], "electron_capture": {"reaction": "C_O–Lu_Hf(0) + e⁻ → C_O–Lu_Hf(-1)", "centre": "neutral", "energy_released_eV": {"HSE06": 2.5, "DD-r²SCAN": 2.85, "HISS": 2.72, "r²SCAN": 2.13}, "Marcus's_barrier_eV": {"HSE06": 0.34, "DD-r²SCAN": 0.51, "HISS": 0.39, "r²SCAN": 0.21}, "emitted_light_eV": {"HSE06": 1.3, "DD-r²SCAN": 1.62, "HISS": 1.45, "r²SCAN": 0.99}, "its_width_at_0_K_eV": {"HSE06": 0.52, "DD-r²SCAN": 0.53, "HISS": 0.54, "r²SCAN": 0.51}, "absorbed_light_that_frees_the_carrier_eV": {"HSE06": 3.73, "DD-r²SCAN": 4.12, "HISS": 4.03, "r²SCAN": 3.29}, "direct_multiphonon_cross_section_at_300_K_cm²": {"HSE06": 6.1e-19, "DD-r²SCAN": 8.3e-21, "HISS": 1.4e-19, "r²SCAN": 1.9e-17}, "its_range_among_the_hybrids_in_decades": 1.9, "in_HSE06": {"coupling_eV_per_u½Å": 0.017, "coupling_taken_at": "C_O–Lu_Hf(-1)", "Sommerfeld_factor_at_300_K": 1.0, "coefficient_at_300_K_cm³_per_s": 5.7e-12, "cross_section_cm²": {"150 K": 1.3e-19, "450 K": 2.8e-18}, "its_activation_energy_near_300_K_eV": 0.09}}, "hole_capture": {"reaction": "C_O–Lu_Hf(-1) + h⁺ → C_O–Lu_Hf(0)", "centre": "attractive", "energy_released_eV": {"HSE06": 3.22, "DD-r²SCAN": 3.73, "HISS": 3.85, "r²SCAN": 2.46}, "barrier_rests_on_an_extended_curve_in": "HSE06 and r²SCAN", "Marcus's_barrier_eV": {"HSE06": 0.83, "DD-r²SCAN": 1.22, "HISS": 1.27, "r²SCAN": 0.37}, "emitted_light_eV": {"HSE06": 1.99, "DD-r²SCAN": 2.46, "HISS": 2.54, "r²SCAN": 1.3}, "its_width_at_0_K_eV": {"HSE06": 0.52, "DD-r²SCAN": 0.53, "HISS": 0.54, "r²SCAN": 0.51}, "absorbed_light_that_frees_the_carrier_eV": {"HSE06": 4.42, "DD-r²SCAN": 4.96, "HISS": 5.13, "r²SCAN": 3.59}, "doubts_on_the_cross_section": "The coupling along the line is very weak, as it is where symmetry forbids it, so other vibrations, or a band just past the edge, may carry the capture. An attractive centre often captures much faster through its hydrogen-like states.", "direct_multiphonon_cross_section_at_300_K_cm²": {"HSE06": 2.7e-24, "DD-r²SCAN": "under 1e-24", "HISS": "under 1e-24", "r²SCAN": 5.9e-20}, "in_HSE06": {"coupling_eV_per_u½Å": 0.0013, "coupling_taken_at": "C_O–Lu_Hf(0)", "Sommerfeld_factor_at_300_K": 15.0, "coefficient_at_300_K_cm³_per_s": 1.8e-17, "cross_section_cm²": {"150 K": "under 1e-24", "450 K": 5.4e-23}, "its_activation_energy_near_300_K_eV": 0.17}}, "agreement_between_methods": {"the_level_lies": {"in the gap's upper half": "HSE06, DD-r²SCAN, HISS and r²SCAN"}, "the_lower_barrier_on_the_curves_is": {"the electron's": "HSE06, DD-r²SCAN, HISS and r²SCAN"}, "the_electron's_capture_is": {"inverted": "HSE06, DD-r²SCAN, HISS and r²SCAN"}, "the_hole's_capture_is": {"inverted": "HSE06, DD-r²SCAN, HISS and r²SCAN"}, "range_of_λ_among_the_hybrids_as_percent_of_its_mean": 6}, "atoms_in_HSE06": {"orbital_that_takes_the_carrier": "By Löwdin's projections at x = 0.5 and one k-point, which can make like atoms differ, it has 50% on C1 (mostly p), 14% on O1 (mostly p) and 8% on Hf3 (mostly d), and 1% on the half of the atoms that is furthest from the defect.", "bonds_and_near_distances_that_change_most_Å_from_0_to_-1": ["Hf4–O1 2.561 → 2.369", "O1–C1 1.421 → 1.599", "Hf3–C1 2.443 → 2.281", "Hf3–O10 2.028 → 2.128", "C1–Lu1 2.519 → 2.421", "Hf4–O11 2.165 → 2.224"], "columns": "atom | place at x = 0, in Å from the defect's middle | move to x = 1, in Å | moments at x = 0 and 1, in μB | Bader charges likewise", "nearest_atoms": ["C1 | -0.60 -0.77 -0.80 | 0.11 -0.02 0.01 | 0.47 0.00 | -0.65 -1.18", "Lu1 | 0.60 0.77 0.80 | -0.04 -0.02 -0.04 | 0.05 0.00 | 2.23 2.21", "O1 | -1.87 -1.07 -1.36 | -0.02 -0.13 -0.09 | 0.19 0.00 | -1.21 -1.20", "Hf1 | -1.65 -1.92 0.65 | 0.04 0.06 -0.04 | 0.04 0.00 | 2.63 2.60", "O2 | 2.41 -0.33 1.15 | -0.01 0.00 -0.01 | 0.00 0.00 | -1.37 -1.37", "Hf2 | -1.04 0.60 -2.42 | -0.02 -0.04 0.08 | 0.03 0.00 | 2.66 2.64", "O3 | 1.86 2.37 0.08 | 0.00 -0.01 -0.01 | 0.00 0.00 | -1.36 -1.36", "O4 | -0.98 1.96 1.84 | -0.01 0.00 0.00 | 0.00 0.00 | -1.41 -1.42", "O5 | 1.41 1.49 2.76 | -0.01 -0.01 0.00 | 0.00 0.00 | -1.36 -1.36", "O6 | -0.49 -0.82 2.12 | 0.00 0.01 0.01 | 0.01 0.00 | -1.41 -1.40", "O7 | -0.48 1.97 -0.91 | -0.01 0.04 -0.01 | 0.02 0.00 | -1.41 -1.41", "Hf3 | 1.07 -2.23 -1.80 | -0.08 0.04 0.02 | 0.10 0.00 | 2.72 2.70", "O8 | -0.49 -3.40 -0.75 | 0.00 -0.07 0.00 | 0.02 0.00 | -1.40 -1.40", "O9 | 0.49 -0.72 -3.28 | 0.00 0.00 -0.03 | 0.01 0.00 | -1.41 -1.41", "Hf4 | -4.09 -2.27 -1.78 | 0.10 0.03 0.01 | 0.00 0.00 | 2.76 2.77", "O10 | 2.27 -3.71 -2.50 | -0.01 -0.04 0.00 | 0.02 0.00 | -1.35 -1.37", "O11 | -5.15 -3.25 -3.39 | 0.02 0.01 0.00 | 0.00 0.00 | -1.40 -1.41"]}, "curves_in_HSE06": {"columns": "x | Q in u½Å | the cell's energy in eV above its own minimum, of C_O–Lu_Hf(0) | of C_O–Lu_Hf(-1). Brackets mark a point that the curve leaves out, as one charge's electrons are changing their state there or before it, and a dash one that wasn't obtained.", "points": ["-1.44 | -4.38 | 2.626 | (5.660)", "-1.09 | -3.31 | 1.421 | 4.151", "-0.74 | -2.24 | 0.618 | 2.837", "-0.37 | -1.14 | 0.152 | 1.750", "0.00 | 0.00 | 0.000 | 0.914", "0.25 | 0.76 | 0.063 | 0.510", "0.50 | 1.52 | 0.247 | 0.225", "0.75 | 2.28 | 0.544 | 0.056", "1.00 | 3.04 | 0.945 | 0.000", "1.82 | 5.53 | 2.932 | 0.601", "2.25 | 6.83 | (4.310) | 1.405", "2.69 | 8.18 | (5.586) | 2.607"]}, "host_crystal": {"primitive_cell_Å": ["5.1136 0.0000 -0.0068", "0.0000 5.1816 0.0000", "-0.8647 0.0000 5.2237"], "supercell_matrix": [[-1, 2, -1], [1, 2, 1], [2, -1, -1]], "nearest_image_Å": 12.4, "means_over_directions_in_r²SCAN": {"optical_permittivity": 4.55, "static_permittivity": 17.6, "mean_longitudinal_optical_phonon_meV": 83}, "masses_of_one_band_and_valley_in_HSE06": {"electron": {"density_of_states": 1.6, "harmonic_mean": 1.3}, "hole": {"density_of_states": 3.1, "harmonic_mean": 2.7}}}, "notes_on_the_results": {"notes_with_values_in_HSE06_unless_they_name_another_method": ["This C_O–Lu_Hf(0) lies 0.26 eV above the lowest that was found at that charge, which lies on site 2 of O's 2 kinds (3 Hf at a mean 2.08 Å in the crystal). The level between the two charges' lowest states, which needs a change of site, is at 3.48 eV from the valence band's edge.", "C_O–Lu_Hf(-1) is never the lowest charge (a negative U), by at least 0.02 eV: 0 and -3 are equal at 3.46 eV from the valence band's edge, though their lowest states and its own aren't all on one kind of site."]}, "run_times": ["HSE06 relaxation and search for lower electronic states in our DFT code, 4 runs (144 atoms): 30 to 38 s each on one H100.", "HSE06 in our DFT code: both charges' relaxations, the points of both curves, and the searches for lower electronic states (144 atoms): 261 s on one H100.", "HSE06 relaxation of the perfect supercell, and band edges in the primitive cell, in our DFT code (144 atoms): 19 s on one H200.", "HSE06 electron–phonon couplings with the band edges in our DFT code (144 atoms): 164 s on one H100.", "DD-r²SCAN in our DFT code: both charges' relaxations, the points of both curves, and the searches for lower electronic states (144 atoms): 328 s on one H100.", "DD-r²SCAN relaxation of the perfect supercell, and band edges in the primitive cell, in our DFT code (144 atoms): 17 s on one H200.", "HISS in our DFT code: both charges' relaxations, the points of both curves, and the searches for lower electronic states (144 atoms): 446 s on one H100.", "HISS relaxation of the perfect supercell, and band edges in the primitive cell, in our DFT code (144 atoms): 49 s on one H200.", "r²SCAN in our DFT code: both charges' relaxations, the points of both curves, and the searches for lower electronic states (144 atoms): 1,253 s on 32 vCPUs (AMD EPYC 9755).", "r²SCAN relaxation of the perfect supercell, and band edges in the primitive cell, in our DFT code (144 atoms): 20 s on 32 vCPUs (AMD EPYC)."]}